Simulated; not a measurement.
{"material": "amorphous Hf₃₀Zr₂₅Ti₂₃Al₂₂ oxide", "family": "amorphous high-κ oxides", "design": {"base": "Zr", "second": "Al", "second_percent": 22, "third": "Ti", "third_percent": 23, "fourth": "Hf", "fourth_percent": 30, "nitrogen": 0}, "nominal_atomic_percent": {"Al": 7.61, "Hf": 10.38, "O": 65.4, "Ti": 7.96, "Zr": 8.65}, "method": "One cell of this glass, which learned potentials quenched from the melt and DFT then relaxed. One cell's values scatter about the glass's. Springs kept the hot anions from pairing. So fast a quench leaves more disorder than a real glass has, and the composition may really crystallise or unmix. VASP then calculated the cells in r²SCAN+rVV10 at one k-point, without spin. A learned potential proposes how the ions follow a strain or a field, and directions in which it slides are pinned. That can leave one cell's modulus a fifth too high. The moduli are Voigt's averages, an upper bound. Neighbours are counted within 1.32 times the cation's usual distance to its three nearest anions, and their means are over the cations. The mean bond length averages each kind of bond's median. The formation energy is from the elements' crystals and molecules, with no correction. The electrons' responses are plain r²SCAN's. The spectrum is of independent electrons on a finer mesh, with the empty bands raised by HSE06's shift. Tauc's line is fitted where α is 30,000 to 200,000 per cm, and no gap is given where it ends well below the cells' lowest transitions. The index is at 633 nm, from ε∞ in a finite field, with that spectrum's dispersion.", "check_against_measurements": {"summary": "Against measurements on dense films and bulk glasses of oxides and oxynitrides, this method's mean error, and its root-mean-square error in a change, were: density 1% low and 5% (45 cases); Young's modulus 18% low and 21% (29 cases); index 1% high and 3% (34 cases); dielectric constant κ 3% low and 37% (76 cases); Tauc gap 13% low and 23% (31 cases, and 1 with no value). Over amorphous materials of all sorts, they were 1% high and 2% for 50 bond lengths, and 1% high and 13% for 53 coordination numbers. No formation energy or thermal conductivity was compared.", "properties": {"density": {"bar": "met", "least_change_taken_as_resolved": "12%"}, "Young's modulus": {"bar": "missed, with an error in a change of 21% (23% among films), against a bar of 11% and 64% for predicting no change", "least_change_taken_as_resolved": "26%"}, "refractive index": {"bar": "missed, with an error in a change of 4.1% among films, against a bar of 3.5% and 19% for predicting no change", "least_change_taken_as_resolved": "7%"}, "dielectric constant κ": {"bar": "missed, with an error in a change of 37% (45% among films), against a bar of 15% and 90% for predicting no change", "least_change_taken_as_resolved": "57%"}, "Tauc gap": {"bar": "missed, with an error in a change of 23%, against a bar of 9% and 39% for predicting no change", "least_change_taken_as_resolved": "26%"}, "mean bond length": {"bar": "missed, with an error in a change of 2.7% among films, against a bar of 2% and 22% for predicting no change", "least_change_taken_as_resolved": "4%"}, "mean coordination number": {"bar": "missed, with an error in a change of 13% (15% among films), against a bar of 10% and 69% for predicting no change", "least_change_taken_as_resolved": "17%"}}}, "atoms_in_the_cell": {"Al": 8, "Hf": 10, "O": 66, "Ti": 8, "Zr": 9}, "density_g_per_cm3": 5.84, "youngs_modulus_gpa": 136.698, "mean_coordination": 5.857, "mean_bond_length_angstrom": 2.027, "formation_energy_ev_per_atom": -3.486, "static_dielectric_constant": 19.253, "refractive_index": 2.1, "tauc_gap_ev": 4.35, "bulk_modulus_gpa": 108.74, "shear_modulus_gpa": 52.964, "electronic_dielectric_constant": 4.249, "hse06_gap_between_levels_at_gamma_ev": 3.97, "failures": [], "structure_from_the_learned_potential": {"cubic_cell_side_angstrom": 10.706, "positions_angstrom": {"Al": [[9.02, 7.194, 2.539], [0.947, 4.316, 3.332], [8.05, 1.784, 10.442], [6.222, 1.17, 1.987], [9.425, 8.341, 10.425], [6.943, 9.167, 1.599], [2.675, 5.218, 1.122], [6.305, 3.243, 4.372]], "Hf": [[2.635, 3.805, 8.658], [5.003, 1.011, 9.911], [3.376, 9.029, 1.218], [9.132, 5.041, 5.079], [5.63, 4.359, 10.017], [1.198, 6.17, 6.371], [6.609, 10.352, 7.15], [8.055, 0.568, 4.202], [8.386, 4.048, 2.201], [9.095, 5.255, 8.447]], "O": [[10.283, 8.989, 6.074], [5.035, 5.923, 3.428], [9.458, 5.651, 1.918], [9.936, 3.657, 3.562], [4.835, 9.956, 6.245], [8.809, 6.97, 9.48], [9.528, 1.247, 9.703], [1.952, 7.416, 7.873], [1.434, 3.683, 1.529], [8.809, 3.847, 6.758], [9.906, 8.34, 1.448], [6.589, 7.858, 7.4], [1.569, 8.782, 2.246], [9.673, 0.904, 5.295], [3.439, 0.03, 10.691], [4.496, 7.181, 5.85], [9.098, 7.137, 4.304], [2.334, 10.19, 5.737], [3.048, 10.544, 8.11], [3.866, 1.43, 4.89], [0.433, 5.374, 4.728], [3.788, 8.193, 3.202], [6.547, 10.378, 2.822], [1.608, 2.158, 9.517], [5.402, 8.661, 0.848], [2.137, 8.663, 10.237], [8.018, 1.076, 7.645], [3.085, 2.66, 6.946], [2.164, 5.334, 10.071], [4.351, 4.679, 0.905], [6.848, 2.669, 9.497], [9.149, 10.636, 2.619], [4.655, 3.302, 3.701], [6.925, 1.871, 5.42], [7.492, 4.503, 3.983], [7.298, 7.536, 2.215], [6.785, 0.759, 0.386], [10.019, 4.107, 9.718], [6.834, 4.688, 1.043], [2.075, 3.084, 4.081], [0.451, 0.364, 7.637], [8.986, 2.559, 1.0], [7.153, 2.23, 2.988], [9.887, 6.354, 6.863], [0.748, 10.394, 3.818], [7.848, 9.086, 0.053], [2.285, 5.619, 2.857], [5.855, 10.048, 9.02], [0.748, 0.571, 0.867], [5.611, 3.977, 6.021], [2.155, 7.751, 5.15], [2.986, 5.192, 5.528], [8.322, 9.318, 7.97], [4.311, 7.866, 8.66], [7.041, 4.849, 8.361], [5.936, 6.431, 10.174], [4.709, 1.777, 1.421], [4.237, 2.831, 9.627], [10.454, 9.513, 9.578], [5.368, 1.371, 7.617], [4.327, 5.08, 8.389], [3.299, 10.591, 2.809], [3.485, 6.973, 0.779], [7.556, 9.682, 5.38], [1.207, 4.644, 7.569], [7.491, 6.102, 5.995]], "Ti": [[3.769, 0.83, 6.613], [3.519, 6.532, 4.07], [2.877, 7.118, 9.527], [0.327, 10.525, 5.733], [9.511, 0.018, 8.34], [0.047, 10.039, 2.075], [2.342, 9.3, 3.904], [3.517, 3.47, 5.297]], "Zr": [[1.598, 10.64, 9.547], [8.451, 7.955, 6.132], [0.202, 2.714, 0.149], [6.553, 8.166, 9.423], [5.669, 5.957, 6.903], [3.385, 8.593, 6.835], [7.059, 2.866, 7.297], [5.564, 6.412, 1.541], [3.338, 1.878, 2.903]]}}, "structure_relaxed_by_dft": {"cubic_cell_side_angstrom": 10.66, "positions_angstrom": {"Al": [[9.023, 7.115, 2.524], [0.935, 4.254, 3.353], [8.037, 1.643, 10.476], [6.06, 1.115, 2.004], [9.527, 8.125, 10.27], [7.167, 9.316, 1.558], [2.821, 5.446, 1.151], [6.216, 3.124, 4.38]], "Hf": [[2.556, 3.833, 8.748], [5.021, 1.122, 9.858], [3.439, 9.088, 1.151], [9.071, 5.038, 5.04], [5.677, 4.405, 10.042], [1.18, 6.277, 6.257], [6.586, 10.494, 7.016], [7.93, 0.445, 4.09], [8.346, 3.926, 2.235], [9.69, 5.042, 8.376]], "O": [[10.138, 9.071, 6.21], [5.031, 6.002, 3.393], [9.453, 5.53, 2.025], [9.901, 3.572, 3.586], [4.792, 10.025, 6.205], [9.237, 6.673, 9.377], [9.502, 1.059, 9.753], [1.986, 7.417, 7.818], [1.547, 3.182, 1.777], [8.816, 3.892, 6.807], [9.996, 8.096, 1.34], [6.563, 7.662, 7.412], [1.62, 8.745, 2.144], [9.574, 0.919, 5.098], [3.456, 0.085, 10.57], [4.48, 7.251, 5.777], [9.058, 7.124, 4.286], [2.259, 10.279, 5.613], [2.969, 10.473, 7.983], [3.854, 1.526, 4.895], [0.435, 5.345, 4.7], [3.761, 8.278, 3.197], [6.324, 10.301, 2.869], [1.64, 2.09, 9.559], [5.497, 8.733, 0.812], [2.212, 8.626, 10.161], [8.044, 1.142, 7.669], [2.985, 2.761, 6.982], [2.084, 5.323, 10.193], [4.406, 4.749, 0.947], [6.823, 2.597, 9.601], [8.801, 10.135, 2.429], [4.588, 3.353, 3.645], [6.838, 1.715, 5.45], [7.441, 4.355, 4.005], [7.354, 7.587, 2.165], [6.781, 0.588, 0.48], [10.072, 3.825, 9.849], [6.885, 4.707, 1.054], [2.036, 3.121, 4.24], [0.389, 0.502, 7.566], [8.952, 2.356, 1.13], [7.051, 2.145, 2.992], [9.841, 6.39, 6.705], [0.533, 10.128, 3.769], [7.958, 8.905, 10.595], [2.249, 5.554, 2.819], [5.828, 10.156, 8.911], [0.691, 0.361, 0.862], [5.534, 3.905, 5.968], [2.091, 7.809, 5.125], [2.969, 5.27, 5.581], [8.135, 9.288, 7.922], [4.313, 7.987, 8.59], [6.713, 4.726, 8.24], [6.001, 6.462, 10.119], [4.679, 1.867, 1.32], [4.227, 2.961, 9.542], [10.475, 9.346, 9.38], [5.302, 1.506, 7.607], [4.029, 5.331, 8.456], [3.142, 0.066, 2.739], [3.602, 7.047, 0.77], [7.478, 9.606, 5.355], [0.986, 4.806, 7.716], [7.381, 6.042, 5.859]], "Ti": [[3.702, 0.947, 6.567], [3.565, 6.622, 4.087], [2.971, 7.039, 9.382], [0.25, 10.551, 5.704], [9.461, 10.604, 8.295], [10.66, 9.77, 2.012], [2.309, 9.392, 3.816], [3.491, 3.528, 5.316]], "Zr": [[1.604, 10.534, 9.448], [8.344, 7.875, 6.167], [0.244, 2.434, 0.336], [6.456, 8.28, 9.347], [5.616, 5.904, 6.842], [3.356, 8.664, 6.762], [7.021, 2.901, 7.324], [5.675, 6.533, 1.515], [3.201, 2.1, 2.76]]}}, "run_times": ["melt and quench on the learned potential PET-MAD-S 1.6 (with VASP's single points, to correct its pressure), 6 runs (98 to 101 atoms): 4,813 to 8,965 s each on 4 vCPUs (AMD EPYC).", "r²SCAN+rVV10 relaxation in VASP, 6 runs (98 to 101 atoms): 268 to 5,506 s each on 16 vCPUs (AMD EPYC, Intel Xeon).", "r²SCAN response to a field in VASP, 3 runs (101 atoms): 1,246 to 2,252 s each on 16 vCPUs (AMD EPYC).", "r²SCAN+rVV10 force constants in VASP, 3 runs (101 atoms): 661 to 1,048 s each on 16 vCPUs (AMD EPYC, Intel Xeon).", "r²SCAN+rVV10 elastic constants in VASP, 5 runs (98 to 101 atoms): 967 to 1,787 s each on 16 vCPUs (AMD EPYC, Intel Xeon).", "HSE06 levels in VASP, 3 runs (101 atoms): 186 to 379 s each on 16 vCPUs (AMD EPYC, Intel Xeon).", "r²SCAN optical spectrum in VASP, 3 runs (101 atoms): 613 to 1,047 s each on 16 vCPUs (AMD EPYC)."]}